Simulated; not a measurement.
{"formula": "InGaSb2", "space_group": "I-42d", "property": "dielectric response", "method": {"name": "r²SCAN perturbation theory for the field, and r²SCAN+rVV10 finite displacements for the vibrations, at 0 K", "program": "dft", "known_error": "In our tests against measurements, in r²SCAN, electronic permittivities were typically 5% off (81 crystals)."}, "notes": ["The remaining notes are on the crystal's structure and ground state.", "The ground state's two gaps alone don't show whether spin–orbit coupling has inverted the bands.", "With spin–orbit coupling a gap in r²SCAN+rVV10 is usually too narrow, unless the bands are inverted, so it needn't be nearer the real one than the gap without."], "caution": "Some of these results are doubtful; see the notes after them.", "structure": {"cell": {"a": 6.322, "c": 12.562}, "sites": [["In", "4a", 0, 0, 0], ["Ga", "4b", 0, 0, 0.5], ["Sb", "8d", 0.2729, 0.25, 0.125]], "relaxed_in": "r²SCAN+rVV10", "starting_structure": "a calculated one from the Alexandria database"}, "values": {"static_permittivity": null, "electronic_permittivity": null, "ionic_permittivity": null, "refractive_index": null, "principal_refractive_indices": null, "birefringence": null, "reflectance_below_the_gap": null, "electronic_polarisability_Å3_per_formula_unit": null, "static_permittivity_tensor": null, "electronic_permittivity_tensor": null, "born_charges_e": null, "infrared_active_frequencies_cm-1": null, "permittivity_that_each_adds": null, "other_optical_frequencies_cm-1": null, "highest_polar_longitudinal_frequency_cm-1": null}, "ground_state": {"method": "r²SCAN+rVV10", "program": "dft", "energy_above_hull_meV_per_atom": 5, "magnetic_order": "none"}, "notes_on_the_results": {"notes": ["The numbers that follow are only as calculated, and are too unsure to count as results. In r²SCAN+rVV10 the least direct gap is only 0.27 eV, which is too small for us to rely on the response to a field.", "Electronic permittivity ε∞, with the ions held: 15.38 in the plane of a and b and 15.62 along c, with a mean of 15.46. Well below the gap and above the vibrations, the mean gives a refractive index of 3.932, and the birefringence is 0.030, with the higher index for a field along c.", "Born charges in e, as means over directions: In +2.15, Ga +1.86, Sb −2.01.", "Static permittivity, with the ions free and the cell held: 17.0 in the plane of a and b and 17.2 along c, with a mean of 17.0. Of the 1.59 that the ions add to the mean permittivity, 0.62 comes from the vibration at 211 cm⁻¹ (kinetic energy 60% Ga and 37% Sb), 0.27 from that at 218 cm⁻¹ (59% Ga and 41% Sb) and 0.24 from that at 180 cm⁻¹ (59% Sb and 41% In). The lowest vibration that adds 0.1 or more is at 177 cm⁻¹ (52% Sb and 47% In), and adds 0.16. The polar vibrations' mean frequency, weighted by what each adds and taken over inverse squares, is 196 cm⁻¹. That leaves out those under 153 cm⁻¹, which together add only 0.06.", "Optical vibrations at Γ, without the longitudinal shift, in cm⁻¹: 45* (×2), 63, 64*, 72* (×2), 137, 137, 153, 153* (×2), 171, 177* (×2), 180*, 199* (×2), 208, 211* (×2), 218*. Those marked * are infrared-active. The lowest optical vibration's kinetic energy is 48% Sb, 40% In and 12% Ga, and the highest one's 59% Ga and 41% Sb. With the field that a long polar wave brings, the highest frequency in any direction is 224 cm⁻¹.", "Spin–orbit coupling more than halves the gap in r²SCAN+rVV10, so these values, which leave it out, may be far off.", "The remaining notes are on the crystal's structure and ground state.", "In r²SCAN+rVV10, a gap as narrow as this crystal's is often half the real one, or less."]}, "run_times": {"this_property": ["r²SCAN+rVV10 finite-difference Γ-point phonons with their ground state (8 atoms, 147 k-points): 8.8 min on 16 vCPUs (AMD EPYC).", "r²SCAN DFPT permittivity and Born charges with their ground state (8 atoms, 147 k-points, 2,400-point k-mesh for the field's response in a reduced basis): 6.5 min on 32 vCPUs (AMD EPYC).", "Together these used 5.8 vCPU-hours."]}}